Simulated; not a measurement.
{"property": "binding of a point defect to a dislocation", "host": "SiC", "host_structure": "4H", "dislocation": "basal 30° Shockley partial", "burgers_vector": "1/3⟨1-100⟩, 1.78 Å long", "line": "⟨11-20⟩", "glide_plane": "(0001)", "core": "Si core", "form": "glide set, with its core atoms paired along the line", "defect": "P in place of C", "series": ["Substitutes for C, and its vacancy, at the basal 30° Shockley partial (Si core) in 4H-SiC, by defect", "P in place of C at the dislocations of 4H-SiC, by dislocation"], "definition": "The defect's energy in the perfect crystal less that at its best place found at the core, each over the same cell without it, so that a positive value means attraction. The defect is defined by the atoms added and removed, and may take any shape. The main value has the Fermi level at the middle of each method's own gap, and on each side the charge that HSE06 makes stable there, among those found. The cores' own bands keep their filling.", "cell": "A periodic cell of 896 atoms, 12.3 Å long along the line, has two straight dislocations of opposite sign, joined by a ribbon of single Shockley stacking fault. Each lies 17 Å from the nearest other, and the cell was strained to cancel its mean stress, except along the line. The two cores are chemically unlike. One dislocation takes the defect.", "method": "Plane-wave PAW DFT in our DFT code, at 0 K, with no vibrations or spin–orbit coupling. Every run has a cutoff of 330 eV (the middle of its fade, and below the program's default for many elements) and Gaussian smearing of 0.01 eV. r²SCAN relaxed the structures, at its own lattice. The values in HSE06 and a dielectric-dependent r²SCAN hybrid (15.1% exact exchange, which is 1/ε∞ in r²SCAN) are single points on those. Each supercell's energy follows our DFT code's search for lower electronic states, magnetic ones included. The reference is a perfect supercell of 896 atoms with the same length along the line. Forces are under 0.02 eV/Å, at the k-point (¼, ¼, ¼). Charged cells have Kumagai and Oba's correction, with r²SCAN's static permittivity (a mean of 10.0), and the two cells are aligned by the potential at the atoms farthest from the cores. A charge counts only where our own test finds its carriers bound to the defect, and not spread through the cell or along a core. A carrier that only a hybrid's own relaxation would trap is missed.", "search": "At the core the learned potential PET-MAD made 68 relaxations, from unlike sites and from random leaps. At each charge of the main search another learned potential relaxed 46 starts. DFT relaxed 13 structures: the lowest of those and some sites picked for their strain or bonding, and at other charges its own lowest and some with a bond opened. The perfect crystal was searched likewise, with 5 in DFT.", "known_errors": "This kind of calculation missed its small check against measurements. In Si, r²SCAN binds neutral O 44% and neutral B 90% more strongly than measured, and neutral Au 53% more weakly, though measurements average over sites. A weaker check of sites, mostly against images of nitride alloys, passed with 9 of 10: in eight cases in GaN, AlN and diamond (four from one experiment) r²SCAN puts the solute on the observed side of the core, as its size alone would, and in GaN it picks the dislocation that gathers more Al, but not the one that gathers more Mg. Binding energies in other hosts, and the charge levels, are unchecked. In 15 repeats, a cell with 1.8 times the atoms changed r²SCAN's binding by 0.025 eV (3%) on average, and by up to 0.08 eV (20%) for a charged dopant in GaAs. In 5, a longer line changed it by 0.016 eV (1%) on average. In 29 random cases, two searches from different seeds, one twice as wide and neither with exchanges of atoms, gave main values within 0.05 eV in 25. For a vacancy and an interstitial in SiC they differed by 0.6 and 0.7 eV (19 and 66%). In 6 cases the energy at some charge differed by over 0.1 eV, so the other charges and the levels are less sure. On 67 bindings in 14 semiconductors, r²SCAN in VASP differed by 0.024 eV (2%) on average, and at most by 0.18 eV (43%), for Cu in InP. That leaves out five in which VASP ended in another spin state, and those in which it gave no value. In 58 tests of r²SCAN, PBEsol and RPBE on small cells, these settings gave forces within 0.5% of those at 600 eV with the default cores.", "charge": {"at_the_core": 1, "in_the_perfect_crystal": 1}, "binding_energy_eV": {"r²SCAN": 0.99, "HSE06": 0.97, "dielectric-dependent r²SCAN hybrid": 1.01}, "agreement": "All find attraction. They span 0.04 eV, or 4% of their mean size.", "by_charge": {"+2": {"r²SCAN at the core": "4 Si at 2.13–2.23 Å, 1.0 μB, but not stable while the clean core is neutral, so the core itself may hold these carriers", "r²SCAN in the perfect crystal": "not calculated"}, "+1": {"r²SCAN at the core": "4 Si at 2.13–2.24 Å, 0.0 μB", "r²SCAN in the perfect crystal": "4 Si at 2.15 Å, 0.0 μB", "binding_eV": {"r²SCAN": 0.99, "HSE06": 0.97}}, "0": {"r²SCAN at the core": "leaves electrons in a band", "r²SCAN in the perfect crystal": "leaves electrons in a band"}, "−1": {"r²SCAN at the core": "leaves electrons in a band", "r²SCAN in the perfect crystal": "leaves electrons in a band"}}, "charge_levels": {"about": "Transitions between the charges that count, in eV above the perfect crystal's valence edge, so with no shallow, hydrogen-like ones. HSE06 has only the charges that r²SCAN makes stable in or near its gap, at the core or in the crystal. The core's are given only within the window in which the clean core stays neutral, as judged by the clean array's bands and by opening a bond to trap two carriers.", "r²SCAN": {"crystal's_gap": 2.61, "in_the_perfect_crystal": "none found", "window": [0.44, 2.44], "at_the_core": "none found", "binding_eV_with_the_Fermi_level_at_the_window's_ends": [0.99, 0.99]}, "HSE06": {"crystal's_gap": 3.14, "in_the_perfect_crystal": "none found", "window": [0.72, 2.96], "at_the_core": "none found", "binding_eV_with_the_Fermi_level_at_the_window's_ends": [0.97, 0.97]}}, "by_place": {"about": "r²SCAN's binding at each unlike place that it relaxed, with the charge +1 there and in the perfect crystal. The crystal has hexagonal and cubic sites, and the reference is the lower, so a place of the other sort includes their difference.", "columns": ["x from the core's middle (Å)", "y", "the clean site's volume (% over the crystal's)", "nearest atoms", "binding (eV)"], "rows": [[-0.3, -2.8, 7.5, "4 Si at 2.13–2.24 Å", 0.99], [-0.3, -2.8, 7.4, "4 Si at 2.13–2.23 Å", 0.9], [1.6, -0.4, 6.8, "4 Si at 2.14–2.21 Å", 0.47], [-3.1, -2.9, 3.8, "4 Si at 2.14–2.19 Å", 0.47], [-6.6, -10.5, -0.5, "4 Si at 2.15–2.16 Å", 0.09, "between the dislocations"], [1.0, 4.7, -3.8, "4 Si at 2.12–2.14 Å", -0.4]]}, "structures_in_r²SCAN": {"about": "Of the main states. Atoms are given in Å from the guest, with z along the line, and at the core y normal to (0001). The crystal's nearest neighbours are 1.89 Å apart. A Löwdin charge depends on its basis, and suits only a comparison of the two places.", "clean_core": {"period_ang": 6.16, "in_6.16_ang_of_line": {"rings_of_3_4_5_or_7_atoms": {"5": 3}, "atoms_without_their_four_usual_neighbours": {"Si bonded to 3 C and 1 Si": 2}}, "shortest_and_longest_bonds_ang": {"Si–C": [1.83, 1.99], "Si–Si": [2.36, 2.36]}, "least_and_greatest_bond_angle_deg": [91, 124]}, "at_the_core": {"ang_from_the_core's_middle": 2.8, "side": "away from the extra half-plane (stretched)", "clean_site's_Voronoi_volume_percent_over_the_crystal's": 7.5, "clean_site's_neighbours": {"Si": 4}, "electron's_potential_energy_at_the_clean_site_over_the_far_atoms'_eV": -0.31, "nearest_atoms": "4 Si at 2.13–2.24 Å", "ang_off_its_site": 0.06, "host_atoms_that_moved_over_0.3_bonds": 0, "Lowdin_charge_e": -0.14, "moment_added_to_the_cell_muB": 0.0, "charge_correction_eV": 0.07, "atoms": ["P 0.00 0.00 0.00", "Si -1.11 0.65 1.70", "Si -0.03 -2.20 0.14", "Si 2.08 0.62 0.42", "Si -1.17 0.64 -1.80", "C 2.77 -0.11 -1.17", "C -1.19 2.48 1.24", "C -0.04 -0.04 -3.08", "C -0.03 -0.04 3.16", "C -0.96 -2.66 -1.43", "C -2.82 -0.10 1.51", "C 1.78 -2.68 0.28", "C -2.85 -0.11 -1.62", "C -0.96 -2.65 1.68", "Si 1.81 0.55 -2.70", "C 2.10 2.45 0.70", "Si 0.42 3.24 0.59", "C -1.31 2.46 -1.92"]}, "in_the_perfect_crystal": {"nearest_atoms": "4 Si at 2.15 Å", "ang_off_its_site": 0.03, "host_atoms_that_moved_over_0.3_bonds": 0, "Lowdin_charge_e": -0.11, "moment_added_to_the_cell_muB": 0.0, "charge_correction_eV": 0.07, "atoms": ["P 0.00 0.00 0.00", "Si -1.01 0.74 1.74", "Si -1.01 0.74 -1.74", "Si 2.02 0.74 0.00", "Si 0.00 -2.15 0.00", "C 0.91 -2.54 1.57", "C 0.91 -2.54 -1.57", "C -1.81 -2.54 0.00", "C 0.00 0.02 3.12", "C 0.00 0.02 -3.12", "C 2.71 0.02 1.57", "C 2.71 0.02 -1.57", "C -2.72 0.03 -1.56", "C -2.72 0.03 1.56", "C 1.81 2.59 0.00", "C -0.91 2.59 1.57", "C -0.91 2.59 -1.57", "Si 0.00 3.18 0.00"]}}, "run_times": ["r²SCAN relaxation of the host alone in the dipole's cell, with a search for lower electronic states, in our DFT code (896 atoms): 552 s on 32 vCPUs (AMD EPYC).", "a search of a defect's sites and shapes, with the learned potential PET-MAD, 2 runs (896 atoms): 209 to 380 s each on 16 vCPUs (AMD EPYC, Intel Xeon).", "r²SCAN relaxation of the defect in the dipole's cell, with a search for lower electronic states, in our DFT code, 13 runs (896 atoms): 32 to 113 s each on one H100.", "relaxations with a learned potential, and not DFT, 7 runs (896 atoms): 5 to 14 s each on one shared H100.", "HSE06 single point of the defect in the dipole's cell, with a search for lower electronic states, in our DFT code, 2 runs (896 atoms): 60 to 63 s each on one H100.", "HSE06 single point of the host alone in the dipole's cell, with a search for lower electronic states, in our DFT code (896 atoms): 57 s on one H200.", "r²SCAN relaxation of carriers that the clean core traps, in the dipole's cell, with a search for lower electronic states, in our DFT code, 2 runs (896 atoms): 548 to 551 s each on 32 vCPUs (AMD EPYC).", "HSE06 single point of carriers that the clean core traps, in the dipole's cell, with a search for lower electronic states, in our DFT code (896 atoms): 56 s on one H200.", "dielectric-dependent r²SCAN hybrid single point of the defect in the dipole's cell, with a search for lower electronic states, in our DFT code (896 atoms): 86 s on one H100.", "dielectric-dependent r²SCAN hybrid single point of the host alone in the dipole's cell, with a search for lower electronic states, in our DFT code (896 atoms): 78 s on one H200.", "r²SCAN relaxation of the host alone in the perfect supercell, with a search for lower electronic states, in our DFT code (896 atoms): 455 s on 32 vCPUs (AMD EPYC).", "r²SCAN relaxation of the defect in the perfect supercell, with a search for lower electronic states, in our DFT code, 5 runs (896 atoms): 31 to 65 s each on one H100.", "HSE06 single point of the defect in the perfect supercell, with a search for lower electronic states, in our DFT code (896 atoms): 61 s on one H100.", "HSE06 single point of the host alone in the perfect supercell, with a search for lower electronic states, in our DFT code (896 atoms): 61 s on one H200.", "dielectric-dependent r²SCAN hybrid single point of the defect in the perfect supercell, with a search for lower electronic states, in our DFT code (896 atoms): 86 s on one H100.", "dielectric-dependent r²SCAN hybrid single point of the host alone in the perfect supercell, with a search for lower electronic states, in our DFT code (896 atoms): 88 s on one H100."]}